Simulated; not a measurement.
{"formula": "La2Au4Zn3Ga", "space_group": "P-4m2", "property": "Mössbauer parameters", "of": {"nucleus": "197Au"}, "method": {"name": "r²SCAN", "program": "dft", "known_error": "Those of linear gold(I) were 11 to 38% too small, and those of square-planar gold(III) up to 1.9 mm/s off, most of all where the measured one is near zero."}, "notes": ["Spin–orbit coupling is left out, which can move the gradients at and beside Au. In our tests it moved some heavy elements' by next to nothing, and Bi's in Bi₂Se₃ by over half.", "Where the asymmetry is near 1, the signs and Vzz's axis say little.", "The line was fitted to shifts from −1.47 to +2.45 mm/s, so one outside that range may be further off."], "structure": {"cell": {"a": 4.532, "c": 10.084}, "sites": [["La", "2g", 0, 0.5, 0.2508], ["Au", "1a", 0, 0, 0], ["Au", "1b", 0.5, 0.5, 0], ["Au", "2g", 0, 0.5, 0.6267], ["Zn", "1c", 0.5, 0.5, 0.5], ["Zn", "2g", 0, 0.5, 0.8756], ["Ga", "1d", 0, 0, 0.5]], "relaxed_in": "r²SCAN", "starting_structure": "a calculated one from the Alexandria database"}, "values": {"sites": {"Au1": {"isomer_shift_mm_per_s": null, "quadrupole_splitting_mm_per_s": 1.27, "Vzz_1e21_V_per_m2": 11.9, "asymmetry": 0, "Vzz_axis": "along c"}, "Au2": {"isomer_shift_mm_per_s": null, "quadrupole_splitting_mm_per_s": 1.16, "Vzz_1e21_V_per_m2": 11.0, "asymmetry": 0, "Vzz_axis": "along c"}, "Au3": {"isomer_shift_mm_per_s": null, "quadrupole_splitting_mm_per_s": -1.11, "Vzz_1e21_V_per_m2": -9.42, "asymmetry": 0.85, "Vzz_axis": "at right angles to c"}}}, "ground_state": {"method": "r²SCAN", "program": "dft", "energy_above_hull_meV_per_atom": 11, "magnetic_order": "none"}, "notes_on_the_results": {"notes": ["The parameters are for atoms at rest. Velocities are for the γ ray of 77.3 keV. The splitting has the sign of eQVzz, for the ground level's tabulated quadrupole moment Q of +547 mb (Stone, IAEA, INDC(NDS)-0833, 2021). A site's number counts its element's sites in the structure's order.", "At Au1 the isomer shift comes out as +4.45 mm/s.", "At Au2 the isomer shift comes out as +4.42 mm/s.", "At Au3 the isomer shift comes out as +4.65 mm/s.", "By Löwdin's projections in the DFT code, Au1's d orbitals hold 9.73 electrons, and dxy + dx²−y² − (dxz + dyz)/2 − dz² is +0.02, with z along the axis of Vzz; Au2's d orbitals hold 9.73 electrons, and dxy + dx²−y² − (dxz + dyz)/2 − dz² is +0.02, with z along the axis of Vzz; Au3's d orbitals hold 9.63 electrons, and dxy + dx²−y² − (dxz + dyz)/2 − dz² is +0.05, with z along the axis of Vzz. These counts move charge from anions to cations, so they compare only between sites with like neighbours, and to about 0.03 electron. A positive imbalance makes Vzz more positive, but uneven p orbitals, which aren't counted, often outweigh it.", "The isomer shift is against a source in Pt, from the density at the nucleus by a straight line that is fitted to the measured shifts of 12 sites. It misses those by nearly a fifth of their range, so the shift isn't given as a value."]}, "run_times": {"this_property": ["r²SCAN single point with electric field gradients (10 atoms, 1,960 k-points): 3.7 min on 4 vCPUs (Intel Xeon).", "r²SCAN single point with electric field gradients on a coarser k-mesh as a check (10 atoms, 968 k-points): 48 s on 4 vCPUs (Intel Xeon).", "r²SCAN single point (10 atoms, 432 k-points): 46 s on 4 vCPUs (AMD EPYC).", "Together these used 21 vCPU-minutes."]}}